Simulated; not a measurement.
{"formula": "TlIn3F10", "space_group": "Pmma", "property": "vacancy", "of": {"defect": "F vacancy", "site": ["F", "4i", 0.0425, 0, 0.3242], "charge": 0}, "method": {"name": "r²SCAN supercell, relaxed in a fixed cell", "program": "dft", "known_error": "In 25 pure metals the vacancy's energy was 0.3 eV from the measured one on average and up to 1.1 eV off, and five vacancies other than O's in compounds with a gap were 0.2 to 1.1 eV too low; no alloy or metallic compound was checked, and of magnetic compounds only two oxides, whose O vacancies were 0.3 and 0.9 eV too high."}, "notes": ["It is in a supercell of 84 atoms that repeats every 10.3 Å.", "In the compound the chemical potential of F is at most its element's, and wherever it is lower, the vacancy costs less by as much.", "This functional tends to spread electrons that may really be localised, with a distortion and a deep level, and no starting structure was made to localise a single one.", "Only the neutral defect was calculated, though in a crystal with a gap a charged one may cost less.", "An element's sites are numbered in the order in which the structure lists them.", "The values leave out spin–orbit coupling.", "The remaining notes are on the crystal's structure and ground state.", "Without spin–orbit coupling, the gap in r²SCAN of a halide of Tl or Pb is typically about 10% too narrow."], "values": {"formation_energy_with_its_atom_put_in_its_element_eV": 4.92, "the_same_with_no_atom_moved_eV": 5.5, "element_as": "F₂ molecules", "change_of_net_moment_muB": null}, "structure": {"cell": {"a": 7.984, "b": 7.806, "c": 6.648}, "sites": [["Tl", "2e", 0.25, 0, 0.0098], ["In", "2b", 0, 0.5, 0], ["In", "4h", 0, 0.2302, 0.5], ["F", "2d", 0, 0.5, 0.5], ["F", "2f", 0.25, 0.5, 0.9034], ["F", "4i", 0.0425, 0, 0.3242], ["F", "4k", 0.25, 0.2181, 0.5869], ["F", "8l", 0.0608, 0.3017, 0.1948]], "relaxed_in": "r²SCAN", "starting_structure": "a calculated one from the Materials Cloud three-dimensional crystals database, as copied in the data set Massive Atomic Diversity"}, "ground_state": {"method": "r²SCAN", "program": "dft", "energy_above_hull_meV_per_atom": 0, "magnetic_order": "none"}, "notes_on_the_results": {"notes": ["Of the sites that DFT relaxed, the cheapest is F3.", "Relaxing moves the nearest atoms: 2 In by 0.13 Å outwards; 3 F by 0.01 to 1.75 Å inwards. The distances that shorten by 0.4 Å or more, to under 3.6 Å, are 2 F–Tl from 3.68 to 3.25 Å, 1 F–Tl from 4.85 to 3.42 Å, 1 F–Tl from 5.01 to 3.57 Å, 2 F–F from 4.06 to 2.81 Å and 1 F–F from 4.34 to 3.59 Å.", "It has no moment in this cell, where both spins share an odd number of electrons equally, though a lone vacancy would have at least one unpaired. The crystal's gap in r²SCAN is 4.28 eV, and the vacancy leaves 1.0 electrons in the conduction band or near it. In so small a cell, the vacancy's energy can lie 0.5 eV from a lone one's.", "A learned potential (PET-OMat) gave DFT its first guesses. It also pushed the atoms around this vacancy to look for other minima, and the lowest that it reached in that way led DFT to the same energy as another starting structure. From the undistorted crystal, DFT reached the same energy. Also relaxed: F1, 0.19 eV higher (its largest move is F's 0.39 Å and its highest filled level lies about 4.3 eV above the valence band). F5 doesn't count, since on relaxing a neighbour moves into the vacancy. Further sites were relaxed only with that potential, which puts F4 and F2 higher, though it can misrank them."]}, "run_times": {"this_property": ["The learned potential PET-OMat, relaxations of a supercell with a vacancy (83 atoms, 5 defect positions): 4.9 min on 16 vCPUs (AMD EPYC).", "r²SCAN relaxation in a fixed cell, 8 runs (8 k-points): from 29 s (83 atoms, 6 steps) to 77 s (83 atoms, 18 steps) on 16 vCPUs (AMD EPYC), summing to 6.5 min.", "r²SCAN single point, 19 runs: from 18 s (83 atoms, 8 k-points) to 71 s (83 atoms, 8 k-points, spin-polarised) on 16 vCPUs (AMD EPYC), summing to 15 min.", "r²SCAN single point, 2 runs (28 atoms): 18 s (24 k-points) and 36 s (54 k-points) on 4 vCPUs (AMD EPYC).", "Together these used 7.1 vCPU-hours.", "Its runs, timed or not, include those on the perfect crystal, but not any shared ones behind its element's energy."]}}